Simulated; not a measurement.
{"formula": "K4P2O7", "space_group": "P6_3/mmc", "property": "surface energy and band edges", "of": {"face": "(1 0 -1 0)", "termination": "2 K (out of K2P2O), with 2 O at 0.25 Å, P2O (out of K2P2O) at 1.71 Å and 4 O at 2.44 Å beneath it as cut"}, "method": {"name": "r²SCAN on a slab, with HSE06 for the band edges that are marked so", "program": "dft", "known_error": "In our tests on ten faces, ionisation energies were on average 0.4 eV off in HSE06 and 0.8 in r²SCAN, and up to 1.1 and 1.7 too low (MgO), and seven faces' affinities 0.3 and 0.4 eV off on average, and up to 0.9 and 1.2; the surface energy is untested."}, "notes": ["The band edges are the crystal's own, and leave out the face's states in the gap.", "The cut isn't flat, but goes round some atoms.", "The cut breaks 34.1 K–O (2.59 to 3.42 Å) and 4.5 K–P (3.30 Å) bonds per nm², for the two new faces together.", "The slab is bare and stoichiometric. A learned potential (PET-OMat) chose its cut and starting positions, from which r²SCAN relaxed it, with its middle held. A reconstruction may have been missed.", "The remaining notes are on the crystal's structure and ground state.", "A real form can lie above another if it is made at high pressure or temperature. DFT can also misrank two forms, as r²SCAN puts rutile above anatase, and hcp Co above bcc.", "The gap in r²SCAN is typically 20 to 30% too narrow, by our tests."], "caution": "Some of these results are doubtful; see the notes after them.", "structure": {"cell": {"a": 5.917, "c": 14.882}, "sites": [["K", "2a", 0, 0, 0], ["K", "2b", 0, 0, 0.25], ["K", "4f", "1/3", "2/3", 0.5794], ["P", "4f", "1/3", "2/3", 0.1421], ["O", "2c", "1/3", "2/3", 0.25], ["O", "12k", 0.1909, 0.3818, 0.1136]], "relaxed_in": "r²SCAN", "starting_structure": "a measured one from the Crystallography Open Database", "slab": {"atoms": 78, "thickness_A": 15.4, "surface_cell": {"a": 5.92, "b": 14.88, "gamma": 90.0}}}, "values": {"surface_energy_J_per_m2": null, "ionisation_energy_eV": 5.04, "electron_affinity_eV": 0.61, "ionisation_energy_hse06_eV": 5.86, "electron_affinity_hse06_eV": 0.42, "filled_surface_states_above_valence_top_eV": 0.23, "tensile_surface_stress_averaged_over_directions_N_per_m": 0.8, "outer_atoms_move_out_from_slab_middle_A": {"K": -0.33}}, "ground_state": {"method": "r²SCAN", "program": "dft", "energy_above_hull_meV_per_atom": 23, "magnetic_order": "none"}, "notes_on_the_results": {"notes": ["Relaxed in a learned potential, the crystal would itself distort in this face's cell. That may have lowered the surface energy by up to 0.07 J/m², so it isn't given as a value. The slab's free planes may have distorted too, so its other values are less sure.", "Another cut of this face, which the learned potential puts about as low or lower, wasn't calculated to the end or failed a check.", "The remaining notes are on the crystal's structure and ground state.", "The crystal lies 23 meV per atom above another structure of this formula, one built by analogy with a form of K₃LiP₂O₇, in space group C2."]}, "run_times": {"this_property": ["The learned potential PET-OMat, first guess at the structure, which DFT may not use (26 atoms): 8 s on 4 vCPUs (AMD EPYC).", "The learned potential PET-OMat, screening and relaxations of candidate slabs, 6 runs: from 11 s (at most 128 atoms) to 21 min (at most 128 atoms, 9 faces) on 16 vCPUs (AMD EPYC), summing to 55 min.", "r²SCAN relaxation in a fixed cell, 5 runs (cell with vacuum): from 33 s (52 atoms, 6 k-points, 4 steps) to 3.8 min (130 atoms, 2 k-points, 17 steps) on 16 vCPUs (AMD EPYC), summing to 7.0 min.", "r²SCAN single point, 16 runs: from 28 s (52 atoms, 8 k-points, cell with vacuum) to 16 min (182 atoms, 18 k-points, cell with vacuum) on 16 vCPUs (AMD EPYC), summing to 64 min.", "r²SCAN single point, 5 runs: from 21 s (26 atoms, 40 k-points) to 38 s (52 atoms, 3 k-points, cell with vacuum) on 4 vCPUs (AMD EPYC), summing to 2.5 min.", "r²SCAN single point with band energies, 2 runs (78 atoms, 8 k-points, bands at 18 k-points, cell with vacuum): 60 s to 1.8 min each on 16 vCPUs (AMD EPYC).", "r²SCAN single point with band energies (26 atoms, 32 k-points, bands at 1 k-point): 16 s on 4 vCPUs (AMD EPYC).", "HSE06 single point, 3 runs: from 15 s (26 atoms, 32 k-points) to 73 s (52 atoms, 3 k-points, cell with vacuum) on 16 vCPUs (AMD EPYC), summing to 2.3 min.", "Together these used 35 vCPU-hours.", "These runs were for 6 cuts of its faces together."]}}